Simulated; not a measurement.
{"formula": "DyPdGe", "space_group": "Imm2", "property": "Bader charges", "method": {"name": "r²SCAN, with Bader's analysis of the density", "program": "our DFT code", "known_error": "In our tests on ten compounds of lanthanides with 4f in the core, our DFT code's charge on the lanthanide was 0.03 to 0.08 e higher than VASP's, and no other element's differed by more."}, "notes": ["Sites are numbered by element in the order of the structure's list, and are given only where an element's atoms differ by 0.05 e or more.", "A Bader charge is not an oxidation state: in a salt it's usually smaller, and in an alloy it also counts how the atoms share the space.", "Our own script averages the atoms' charges, and gives any maximum of the density on a bond between two like atoms of a non-metal or metalloid to those atoms.", "Electrons between the atoms, as in an electride, count as an atom's unless the density has a maximum there.", "The remaining notes are on the crystal's structure and ground state.", "Dy is calculated as trivalent, with its 4f electrons held in the core, so their moment and levels are left out. Its PAW file is pslibrary's, regenerated with an added f projector that was set by agreement with VASP."], "structure": {"cell": {"a": 4.374, "b": 20.967, "c": 7.572}, "sites": [["Dy", "2a", 0, 0, 0], ["Dy", "2b", 0, 0.5, 0.0812], ["Dy", "4d", 0, 0.1664, 0.0822], ["Dy", "4d", 0, 0.3326, 0.0081], ["Pd", "4d", 0, 0.0726, 0.371], ["Pd", "4d", 0, 0.2337, 0.7152], ["Pd", "4d", 0, 0.3955, 0.3749], ["Ge", "4d", 0, 0.0928, 0.7034], ["Ge", "4d", 0, 0.2646, 0.3859], ["Ge", "4d", 0, 0.4355, 0.7023]], "relaxed_in": "r²SCAN", "starting_structure": "a calculated one from the Materials Project"}, "values": {"mean_charges_e": {"Dy": 1.63, "Pd": -0.99, "Ge": -0.64}, "charges_of_unlike_sites_e": {"Dy1": 1.59, "Dy2": 1.63, "Dy3": 1.63, "Dy4": 1.65, "Ge1": -0.68, "Ge2": -0.65, "Ge3": -0.57}, "mean_basin_volumes_Å3": {"Dy": 16.3, "Pd": 21.5, "Ge": 20.1}}, "ground_state": {"method": "r²SCAN", "program": "our DFT code", "energy_above_hull_meV_per_atom": 0, "magnetic_order_without_4f_moments": "none"}, "run_times": {"this_property": ["Our DFT code, r²SCAN single point with Bader charges (18 atoms, 288 k-points): 41 s on 16 vCPUs (AMD EPYC)."]}}